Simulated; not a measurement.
{"formula": "SrY5Mg6", "space_group": "Immm", "property": "magnetic moments under pressure", "method": {"name": "r²SCAN, from cells of slightly less and more volume with the shape and atoms relaxed, at 0 K", "program": "dft", "known_error": "In our tests of r²SCAN on three strongly magnetic metals, the net moment's fall with pressure was within 12% of the measured one in two of them, but three times too small in YFe₂, and in 29 crystals whose d ln m/d ln V was 1 or more, another meta-GGA found no magnetic order in half, and typically differed by a factor of two in the rest."}, "notes": ["The remaining notes are on the crystal's structure and ground state.", "r²SCAN can give a metal moments that are too large, or that the real one lacks, and can choose the wrong order."], "structure": {"cell": {"a": 5.47, "b": 7.763, "c": 16.398}, "sites": [["Sr", "2a", 0, 0, 0], ["Y", "2d", 0.5, 0, 0.5], ["Y", "4i", 0, 0, 0.3323], ["Y", "4j", 0.5, 0, 0.1649], ["Mg", "4h", 0, 0.2327, 0.5], ["Mg", "8l", 0, 0.2581, 0.1712]], "relaxed_in": "r²SCAN", "starting_structure": "a calculated one from the Alexandria database"}, "values": {"log_moment_slope_with_log_volume": 0.22, "hydrostatic_bulk_modulus_GPa": 39.3}, "ground_state": {"method": "r²SCAN", "program": "dft", "energy_above_hull_meV_per_atom": 34, "magnetic_order": "ferromagnetic"}, "notes_on_the_results": {"notes": ["With 2% less and more volume (steps of 0.02 in ln V), and the shape and atoms relaxed, in the same magnetic order, the pressure changes by +0.81 and −0.76 GPa, which is a bulk modulus of 39.3 GPa. Each 1% of volume changes a by 0.34%, b by 0.32% and c by 0.34%.", "The integral of the spin density's size, which is 0.13 μB per atom, changes by −0.56% when squeezed and by +0.32% when stretched, so d ln m/d ln V is 0.22. The net moment changes by +0.003 and −0.001 μB per formula unit."]}, "run_times": {"this_property": ["r²SCAN relaxation in a fixed cell, 6 runs (12 atoms, 243 k-points, spin-polarised): from 41 s (1 step) to 2.4 min (3 steps) on 16 vCPUs (Intel Xeon), summing to 7.7 min."]}}